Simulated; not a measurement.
{"series": "Core levels after adsorption of the compounds MCl4 on bare monoclinic HfO₂(001)", "what_changes": "the central atom M", "about": "These values are gathered from the members' own records, and the series may have further members that aren't given here. A pair of members is compared in the methods that have both. The methods disagree on it if two put it in opposite orders, each by more than any stated margin, and it's otherwise too close to tell if one is within that margin. Signs are counted likewise. A percentage is null where the mean size is within the margin. Agreement between methods doesn't show that they're right.", "quantities": [{"quantity": "shift of the named atom's line from the free molecule's, in eV", "methods_and_checks": ["Plane-wave PAW DFT in VASP 6.6.1, as the difference of total energies with and without a core hole, corrected on a surface for the hole's periodic images. Each functional takes the same structure, which r²SCAN+rVV10 in our DFT code relaxed, mostly from a learned potential's proposal. Each element's binding energies are tied to one measured line, so the functionals' agreement on their size shows little, and it's their changes between members that test them. The runs have a frozen core, and on our test molecules r²SCAN's 2p shifts of Al, Si, P and S were on average 6 to 7% larger than all-electron PySCF's, by up to 0.6 eV, and some metals' were off by as large a share or more. A small shift whose initial- and final-state parts nearly cancel can be off by a larger one. A member with unlike atoms of an element gives the sort that its note names. Unless the quantity names an element, that atom can be of another element from one member to the next, as the one that binds comes first. Outside metals each face has its own zero, its vacuum level, so a change of binding energy between faces includes that of their potentials, and spectra wouldn't show it as it stands. Members can differ in their site and coverage, and their own records have the known errors."], "members": [{"member": "SiCl4", "note": "2p3/2 of Si in SiCl4, bonded to 4 Cl, and to 2 O of the surface; counted from free SiCl4's Si bonded to 4 Cl; its sort is unchecked against measurements", "r²SCAN": -2.19, "HSE06": -2.16, "PBEsol": -2.19}, {"member": "TiCl4", "note": "2p3/2 of Ti in TiCl4, bonded to 4 Cl, and to O of the surface; counted from free TiCl4's Ti bonded to 4 Cl; its own record has a doubt; its sort is unchecked against measurements. Its energy was slow to settle, probably as electrons drifted into a level that the hole pulls down, so every functional's value may include some or all of that transfer.", "r²SCAN": -1.48, "HSE06": -1.3, "PBEsol": -1.49}, {"member": "ZrCl4", "note": "3d5/2 of Zr in ZrCl4, bonded to 4 Cl, and to 2 O of the surface; counted from free ZrCl4's Zr bonded to 4 Cl; its own record has a doubt; its sort is unchecked against measurements", "r²SCAN": -1.75, "HSE06": -1.73, "PBEsol": -1.75}, {"member": "HfCl4", "note": "4f7/2 of Hf in HfCl4, bonded to 4 Cl, and to 2 O of the surface; counted from free HfCl4's Hf bonded to 4 Cl; its own record has a doubt; its sort is unchecked against measurements", "r²SCAN": -1.86, "HSE06": -1.86, "PBEsol": -1.87}], "agreement": {"margin": 0.1, "all methods": {"on_each_member's_sign": {"agree": 4, "disagree": 0}, "on_each_pair's_order": {"agree": 6, "disagree": 0}}, "HSE06 against r²SCAN": {"on_each_member's_sign": {"agree": 4, "disagree": 0}, "on_each_pair's_order": {"agree": 6, "disagree": 0}, "mean_difference": 0.0575, "mean_absolute_difference_as_percent_of_the_mean_size": 3.2, "mean_absolute_difference_in_changes_between_members_as_percent_of_their_mean_size": 24.6}, "PBEsol against r²SCAN": {"on_each_member's_sign": {"agree": 4, "disagree": 0}, "on_each_pair's_order": {"agree": 6, "disagree": 0}, "mean_difference": -0.005, "mean_absolute_difference_as_percent_of_the_mean_size": 0.3, "mean_absolute_difference_in_changes_between_members_as_percent_of_their_mean_size": 1.8}}}, {"quantity": "Cl 2p3/2 binding energy from the clean face's vacuum level, in eV", "methods_and_checks": ["Plane-wave PAW DFT in VASP 6.6.1, as the difference of total energies with and without a core hole, corrected on a surface for the hole's periodic images. Each functional takes the same structure, which r²SCAN+rVV10 in our DFT code relaxed, mostly from a learned potential's proposal. Each element's binding energies are tied to one measured line, so the functionals' agreement on their size shows little, and it's their changes between members that test them. The runs have a frozen core, and on our test molecules r²SCAN's 2p shifts of Al, Si, P and S were on average 6 to 7% larger than all-electron PySCF's, by up to 0.6 eV, and some metals' were off by as large a share or more. A small shift whose initial- and final-state parts nearly cancel can be off by a larger one. A member with unlike atoms of an element gives the sort that its note names. Unless the quantity names an element, that atom can be of another element from one member to the next, as the one that binds comes first. Outside metals each face has its own zero, its vacuum level, so a change of binding energy between faces includes that of their potentials, and spectra wouldn't show it as it stands. Members can differ in their site and coverage, and their own records have the known errors."], "members": [{"member": "SiCl4", "note": "2p3/2 of Cl in SiCl4, bonded to Si, and to 2 Hf of the surface; its sort is unchecked against measurements", "r²SCAN": 204.66, "HSE06": 204.67, "PBEsol": 204.68}, {"member": "TiCl4", "note": "2p3/2 of Cl in TiCl4, bonded to Ti, and to 2 Hf of the surface; its sort is unchecked against measurements", "r²SCAN": 204.92, "HSE06": 204.98, "PBEsol": 204.91}, {"member": "ZrCl4", "note": "2p3/2 of Cl in ZrCl4, bonded to Zr, and to 2 Hf of the surface; its own record has a doubt; its sort is unchecked against measurements", "r²SCAN": 205.03, "HSE06": 205.06, "PBEsol": 205.01}, {"member": "HfCl4", "note": "2p3/2 of Cl in HfCl4, bonded to Hf, and to 2 Hf of the surface; its own record has a doubt; its sort is unchecked against measurements", "r²SCAN": 205.02, "HSE06": 205.04, "PBEsol": 205.0}], "agreement": {"margin": 0.1, "all methods": {"on_each_member's_sign": {"agree": 4, "disagree": 0}, "on_each_pair's_order": {"agree": 3, "disagree": 0, "too_close_to_tell": 3}}, "HSE06 against r²SCAN": {"on_each_member's_sign": {"agree": 4, "disagree": 0}, "on_each_pair's_order": {"agree": 3, "disagree": 0, "too_close_to_tell": 3}, "mean_difference": 0.03, "mean_absolute_difference_as_percent_of_the_mean_size": 0.0, "mean_absolute_difference_in_changes_between_members_as_percent_of_their_mean_size": 13.2}, "PBEsol against r²SCAN": {"on_each_member's_sign": {"agree": 4, "disagree": 0}, "on_each_pair's_order": {"agree": 3, "disagree": 0, "too_close_to_tell": 3}, "mean_difference": -0.0075, "mean_absolute_difference_as_percent_of_the_mean_size": 0.0, "mean_absolute_difference_in_changes_between_members_as_percent_of_their_mean_size": 10.7}}}, {"quantity": "shift from the substrate's own line, of a surface atom that the species has changed, in eV", "methods_and_checks": ["Plane-wave PAW DFT in VASP 6.6.1, as the difference of total energies with and without a core hole, corrected on a surface for the hole's periodic images. Each functional takes the same structure, which r²SCAN+rVV10 in our DFT code relaxed, mostly from a learned potential's proposal. Each element's binding energies are tied to one measured line, so the functionals' agreement on their size shows little, and it's their changes between members that test them. The runs have a frozen core, and on our test molecules r²SCAN's 2p shifts of Al, Si, P and S were on average 6 to 7% larger than all-electron PySCF's, by up to 0.6 eV, and some metals' were off by as large a share or more. A small shift whose initial- and final-state parts nearly cancel can be off by a larger one. A member with unlike atoms of an element gives the sort that its note names. Unless the quantity names an element, that atom can be of another element from one member to the next, as the one that binds comes first. Outside metals each face has its own zero, its vacuum level, so a change of binding energy between faces includes that of their potentials, and spectra wouldn't show it as it stands. Members can differ in their site and coverage, and their own records have the known errors."], "members": [{"member": "SiCl4", "note": "4f7/2 of surface Hf bonded to 5 O, and to Cl of the species; its sort is unchecked against measurements", "r²SCAN": 0.13, "HSE06": 0.16, "PBEsol": 0.12}, {"member": "TiCl4", "note": "4f7/2 of surface Hf bonded to 5 O, and to Cl of the species; its sort is unchecked against measurements", "r²SCAN": -0.05, "HSE06": -0.03, "PBEsol": -0.04}, {"member": "ZrCl4", "note": "4f7/2 of surface Hf bonded to 5 O, and to Cl of the species; its own record has a doubt; its sort is unchecked against measurements", "r²SCAN": 0.22, "HSE06": 0.23, "PBEsol": 0.21}, {"member": "HfCl4", "note": "4f7/2 of surface Hf bonded to 5 O, and to Cl of the species; its own record has a doubt; its sort is unchecked against measurements", "r²SCAN": 0.21, "HSE06": 0.23, "PBEsol": 0.21}], "agreement": {"margin": 0.1, "all methods": {"on_each_member's_sign": {"agree": 3, "disagree": 0, "too_close_to_tell": 1}, "on_each_pair's_order": {"agree": 3, "disagree": 0, "too_close_to_tell": 3}}, "HSE06 against r²SCAN": {"on_each_member's_sign": {"agree": 3, "disagree": 0, "too_close_to_tell": 1}, "on_each_pair's_order": {"agree": 3, "disagree": 0, "too_close_to_tell": 3}, "mean_difference": 0.02, "mean_absolute_difference_as_percent_of_the_mean_size": 13.1, "mean_absolute_difference_in_changes_between_members_as_percent_of_their_mean_size": 6.7}, "PBEsol against r²SCAN": {"on_each_member's_sign": {"agree": 3, "disagree": 0, "too_close_to_tell": 1}, "on_each_pair's_order": {"agree": 3, "disagree": 0, "too_close_to_tell": 3}, "mean_difference": -0.0025, "mean_absolute_difference_as_percent_of_the_mean_size": 4.9, "mean_absolute_difference_in_changes_between_members_as_percent_of_their_mean_size": 7.9}}}]}